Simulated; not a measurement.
{"formula": "FePd9Au2", "space_group": "P4/mmm", "property": "magnetic ground state among collinear orders", "method": {"name": "r²SCAN", "program": "dft", "known_error": "On metals of V to Ni other than oxides and halides in our tests, it told rightly whether a magnet has a net moment or is an antiferromagnet in 82 of 96, made strong magnets' net moments 14% too large on average, and gave moments to 13 of 22 that have no magnetic order. Its competing phases and elements may have used any of our builds. Put on one zero, their energies agreed within 0.13 meV per atom in nine of ten, but about one magnetic run in fifty ended in another state."}, "notes": ["The moments are spins alone, and a site's is that within a sphere whose radius is about 0.4 of its atom's shortest bond.", "A label such as Pd1 counts that element's sites, in the structure's order.", "The values with spin–orbit coupling rest on a further run, with no atom moved and the spins started along c. All the others leave it out.", "r²SCAN puts the magnetic metals Cr, Fe and Co too low in energy beside many of their compounds, so one that has been made can seem unstable, most of all where that element is among its competing phases.", "Plain r²SCAN's moments in the antiferromagnetic metals that we tested were about right where the measured ones are large, but 1 to 2 μB too high where those are about 2 μB or less. Plain r²SCAN also gives moments, small or large, to many metals that have no magnetic order."], "caution": "Some of these results are doubtful; see the notes after them.", "values": {"magnetic_order": "antiferromagnetic", "kind_of_order_is_decided_in_this_method": false, "net_moment_μB_per_formula_unit": 0.0, "site_moments_μB": {"Fe": [3.59, -3.59], "Pd1": [0.36, -0.36], "Pd3": [0.17, -0.17], "Pd4": [0.31, -0.31]}, "with_spin_orbit": {"sizes_of_spin_moments_μB": {"Fe": 3.6, "Pd": {"from": 0.0, "to": 0.35}}}, "without_it_on_the_same_k_points": {"sizes_of_spin_moments_μB": {"Fe": 3.6, "Pd": {"from": 0.0, "to": 0.35}}}, "list_of_orders": [{"order": "parallel spins", "energy_meV_per_magnetic_atom": 0}, {"order": "the ground state's order (spins opposed in none of the Fe–Fe pairs at 3.94 Å and all at 11.74 Å)", "energy_meV_per_magnetic_atom": 15.8}, {"order": "spins opposed in 1/4 of the Fe–Fe pairs at 3.94 Å and none at 11.74 Å", "energy_meV_per_magnetic_atom": 65}, {"order": "spins opposed in half of the Fe–Fe pairs at 3.94 Å and all at 11.74 Å", "energy_meV_per_magnetic_atom": 109}, {"order": "spins opposed in all of the Fe–Fe pairs at 3.94 Å and all at 11.74 Å", "energy_meV_per_magnetic_atom": 144}]}, "structure": {"cell": {"a": 3.936, "c": 11.741}, "sites": [["Fe", "1a", 0, 0, 0], ["Pd", "1c", 0.5, 0.5, 0], ["Pd", "2e", 0, 0.5, 0.5], ["Pd", "2h", 0.5, 0.5, 0.3276], ["Pd", "4i", 0, 0.5, 0.1566], ["Au", "2g", 0, 0, 0.3298]], "relaxed_in": "r²SCAN", "starting_structure": "a calculated one from the Alexandria database"}, "ground_state": {"method": "r²SCAN", "program": "dft", "energy_above_hull_meV_per_atom": 9}, "notes_on_the_results": {"notes": ["By their coarse meshes of k-points, the list's energies can be several meV off.", "The magnetic order is undecided, since the lowest states are too close to rank with confidence. One of them has a net moment of 5.8 μB per formula unit, and the values are for another. Spins are parallel out to 11.13 Å, and opposed in all of the Fe–Fe pairs at 11.74 Å and in none at 11.81 Å. The spins form alternating (001) layers, 11.7 Å apart.", "This is the lowest state found from nine collinear starts. The list's distances and energies, per Fe, are from rougher runs with fewer k-points, on the structure relaxed from parallel spins. With the full k-points, and relaxed only where that promised a gain, this state lies 0.8 meV per Fe below parallel spins. Relaxing this order promised next to no gain, so its structure is the one to which the parallel start relaxed. The list leaves out further states, from +115 up."]}}